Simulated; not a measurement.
{"formula": "Li2ZnHfO4", "space_group": "I-4m2", "property": "relaxed structure and formation energy", "method": {"name": "r²SCAN", "program": "dft", "known_error": "On oxides and halides in our tests, it missed measured formation enthalpies by 0.07 eV per atom and volumes by 1% on average. Its competing phases and elements may have used any of our builds. Put on one zero, their energies agreed within 0.13 meV per atom in nine of ten, but about one magnetic run in fifty ended in another state."}, "notes": ["A learned potential took the relaxation's first steps, and DFT finished it. No distortion of lower symmetry was looked for, except any that an order of spins or orbitals brings, so the crystal may be unstable against one.", "The values with spin–orbit coupling rest on a further run, with no atom moved. All the others leave it out.", "The hull is built from a list of measured and predicted phases of these elements, in the same method. Most of those were relaxed by a learned potential and then loosely by DFT, which in a few left the potential's cell as it was.", "In our tests the cohesive energies of 22 transition metals missed by 0.4 eV per atom on average, and a compound carries its elements' errors in proportion.", "A label such as Li1 counts that element's sites, in the structure's order.", "The formation energy is relative to bcc Li, hcp Zn, hcp Hf and O₂ molecules.", "Our list of phases has no other structure of this formula, so none was compared.", "The gap in r²SCAN is typically 20 to 30% too narrow, by our tests."], "structure": {"cell": {"a": 4.185, "c": 8.997}, "sites": [["Li", "2a", 0, 0, 0], ["Li", "2c", 0, 0.5, 0.25], ["Zn", "2b", 0, 0, 0.5], ["Hf", "2d", 0, 0.5, 0.75], ["O", "4e", 0, 0, 0.2541], ["O", "4f", 0, 0.5, 0.52]], "relaxed_in": "r²SCAN", "before_relaxation": {"source": "a calculated one from the Alexandria database", "space_group": "I-4m2", "cell": {"a": 4.207, "c": 9.261}, "sites": [["Li", "2a", 0, 0, 0], ["Li", "2c", 0, 0.5, 0.25], ["Zn", "2b", 0, 0, 0.5], ["Hf", "2d", 0, 0.5, 0.75], ["O", "4e", 0, 0, 0.2539], ["O", "4f", 0, 0.5, 0.5255]]}}, "values": {"formation_energy_eV_per_atom": -2.618, "energy_above_hull_meV_per_atom": 46, "cohesive_energy_eV_per_atom": 5.41, "band_gap_eV": 3.3, "gap_is_direct": false, "least_direct_gap_eV": 4.46, "density_g_per_cm3": 6.78, "volume_Å3_per_atom": 9.85, "magnetic_order": "none", "formation_energy_with_spin_orbit_eV_per_atom": -2.617, "band_gap_with_spin_orbit_eV": 3.29, "least_direct_gap_with_spin_orbit_eV": 4.44, "dimensions_of_bonding": 3, "is_polar": false, "nearest_neighbours_Å": {"Hf–O": 2.07, "Li–O": 2.09, "Zn–O": 2.1}, "neighbours": {"Li1": "6 O (4 at 2.10 and 2 at 2.29 Å) [LiO₆ octahedron, angles 85 to 95°]", "Li2": "6 O (4 at 2.09 and 2 at 2.43 Å) [LiO₆ octahedron, uneven bonds]", "Zn": "6 O (4 at 2.10 and 2 at 2.21 Å) [ZnO₆ octahedron, angles 85 to 95°]", "Hf": "6 O (2 at 2.07 and 4 at 2.09 Å) [HfO₆ octahedron]", "O1": "3 Li (2 at 2.09 and 1 at 2.29 Å), 2 Hf at 2.09 Å and 1 Zn at 2.21 Å", "O2": "1 Hf at 2.07 Å, 3 Li (2 at 2.10 and 1 at 2.43 Å) and 2 Zn at 2.10 Å"}, "shortest_distances_of_other_pairs_Å": {"Li–Zn": 2.96, "Li–Hf": 2.96, "Li–Li": 3.07, "Zn–Hf": 3.07}, "lowest_mixture_of_other_formulas": [{"formula": "Li2HfO3", "space_group": "C2/c", "share_of_atoms": 0.75, "formation_energy_eV_per_atom": -3.007, "structure_is_from": "the Materials Project"}, {"formula": "ZnO", "space_group": "P6_3mc", "share_of_atoms": 0.25, "formation_energy_eV_per_atom": -1.636, "structure_is_from": "the Materials Project"}], "energy_above_that_mixture_meV_per_atom": 46}, "notes_on_the_results": {"notes": ["Through its 6 O, Li1 shares edges with 4 Li, 4 Zn and 4 Hf, and corners with 4 Li (Li–O–Li 170°) and 2 Zn. Through its 6 O, Li2 shares edges with 4 Li, 4 Zn and 4 Hf, and corners with 4 Li (Li–O–Li 178°) and 2 Hf. Through its 6 O, Zn shares edges with 8 Li and 4 Hf, and corners with 2 Li and 4 Zn (Zn–O–Zn 170°). Through its 6 O, Hf shares edges with 8 Li and 4 Zn, and corners with 2 Li and 4 Hf (Hf–O–Hf 178°).", "No moments survive from a start with parallel spins.", "The band gap is indirect, from the zone-boundary point k = (0.5, 0.5, 0.5) to Γ. The least direct gap lies at Γ. Here k is in the reciprocal axes of the conventional cell."]}, "run_times": {"relaxation_and_ground_state": ["The learned potential PET-MAD, first guess at the structure, which DFT may not use (8 atoms): 17 s on 4 vCPUs (AMD EPYC).", "r²SCAN single point, 3 runs (8 atoms): from 5 s (75 k-points) to 10 s (600 k-points) on 4 vCPUs (Intel Xeon), summing to 23 s.", "r²SCAN relaxation (8 atoms, 128 k-points, 7 steps): 10 s on 4 vCPUs (Intel Xeon).", "r²SCAN single point with band energies, 2 runs (8 atoms, 128 k-points): 8 s (bands at 13 k-points) and 15 s (bands at 71 k-points) on 4 vCPUs (Intel Xeon).", "r²SCAN+SOC single point with band energies (8 atoms, 75 k-points, bands at 10 k-points): 10 s on 4 vCPUs (Intel Xeon).", "Together these used 5.5 vCPU-minutes."]}}